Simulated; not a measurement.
{"series": "CH3CH(CH3)NCCH3* → CH3CH(CH3)NCCH2* + H*, on the clean faces of conductors", "what_changes": "the face", "about": "These values are gathered from the members' own records, and the series may have further members that aren't given here. A pair of members is compared in the methods that have both. The methods disagree on it if two put it in opposite orders, each by more than any stated margin, and it's otherwise too close to tell if one is within that margin. Signs are counted likewise. A percentage is null where the mean size is within the margin. Agreement between methods doesn't show that they're right.", "quantities": [{"quantity": "the reaction's energy, in eV", "methods_and_checks": ["Plane-wave PAW DFT. rev-vdW-DF2 made the structures and vibrations, from starts that learned potentials proposed, and r²SCAN+rVV10, optB88-vdW and RPBE are single points on those structures. optB88-vdW is close kin to rev-vdW-DF2, so their agreement shows little, and RPBE has no dispersion, so it binds large fragments too weakly. A star marks what is adsorbed. Each fragment is alone in its cell on a clean face, where a film that grows is crowded and rough. Energies are electronic, with no zero-point energy unless they say so. Against 9 binding energies of H, O and small molecules on Ru, Rh and Ir, derived from measurements, the mean absolute error was 0.33 eV (29% of the mean size) in rev-vdW-DF2, 0.49 (43%) in r²SCAN+rVV10, 0.33 (29%) in optB88-vdW and 0.29 (25%) in RPBE. In rev-vdW-DF2, all of them were too strong. RPBE's error is mostly that of NH₃ and two alkanes, which it binds too weakly or not at all. In rev-vdW-DF2, 7 differences between them of over 0.2 eV (0.61 on average) were 25% off, and 100% had the right sign. So rev-vdW-DF2 missed our pass mark (0.2 eV and 25%, with differences under 50% off and 85% right in sign). Trends between faces are barely tested. No measured case had a halogen, a precursor or a large ligand, or was on Mo or a compound."], "members": [{"member": "NiAl(110)", "rev-vdW-DF2": 0.32, "r²SCAN+rVV10": 0.2, "optB88-vdW": 0.41, "RPBE": 0.65}, {"member": "NiSi(010)", "rev-vdW-DF2": 0.05, "r²SCAN+rVV10": -0.1, "optB88-vdW": 0.08, "RPBE": 0.22}, {"member": "NiSi(111)", "rev-vdW-DF2": 0.02, "r²SCAN+rVV10": -0.1, "optB88-vdW": 0.04, "RPBE": 0.21}, {"member": "η₂-CuAl(001)", "rev-vdW-DF2": 0.15, "r²SCAN+rVV10": 0.26, "optB88-vdW": 0.08, "RPBE": 0.33}], "agreement": {"margin": 0.05, "all methods but RPBE": {"on_each_member's_sign": {"agree": 2, "disagree": 1, "too_close_to_tell": 1}, "on_each_pair's_order": {"agree": 2, "disagree": 1, "too_close_to_tell": 3}}, "all methods": {"on_each_member's_sign": {"agree": 2, "disagree": 2}, "on_each_pair's_order": {"agree": 2, "disagree": 1, "too_close_to_tell": 3}}, "r²SCAN+rVV10 against rev-vdW-DF2": {"on_each_member's_sign": {"agree": 2, "disagree": 0, "too_close_to_tell": 2}, "on_each_pair's_order": {"agree": 4, "disagree": 1, "too_close_to_tell": 1}, "mean_difference": -0.07, "mean_absolute_difference_as_percent_of_the_mean_size": 92.6, "mean_absolute_difference_in_changes_between_members_as_percent_of_their_mean_size": 78.0}, "optB88-vdW against rev-vdW-DF2": {"on_each_member's_sign": {"agree": 2, "disagree": 0, "too_close_to_tell": 2}, "on_each_pair's_order": {"agree": 3, "disagree": 0, "too_close_to_tell": 3}, "mean_difference": 0.0175, "mean_absolute_difference_as_percent_of_the_mean_size": 38.9, "mean_absolute_difference_in_changes_between_members_as_percent_of_their_mean_size": 49.0}, "RPBE against rev-vdW-DF2": {"on_each_member's_sign": {"agree": 2, "disagree": 0, "too_close_to_tell": 2}, "on_each_pair's_order": {"agree": 5, "disagree": 0, "too_close_to_tell": 1}, "mean_difference": 0.217, "mean_absolute_difference_as_percent_of_the_mean_size": 161.1, "mean_absolute_difference_in_changes_between_members_as_percent_of_their_mean_size": 49.0}}}, {"quantity": "the barrier, as the rise from the reactants to the highest of them, the top and the products, in eV", "methods_and_checks": ["Plane-wave PAW DFT. rev-vdW-DF2 made the structures and vibrations, from starts that learned potentials proposed, and r²SCAN+rVV10, optB88-vdW and RPBE are single points on those structures. optB88-vdW is close kin to rev-vdW-DF2, so their agreement shows little, and RPBE has no dispersion, so it binds large fragments too weakly. A star marks what is adsorbed. Each fragment is alone in its cell on a clean face, where a film that grows is crowded and rough. Energies are electronic, with no zero-point energy unless they say so. Against 15 barriers of small molecules on Ru, Rh, Ir and NiAl, derived from measurements (three are those of functionals that match molecular beams, one of them RPBE), the mean absolute error was 0.41 eV (46% of the mean size) in rev-vdW-DF2, 0.50 (55%) in r²SCAN+rVV10, 0.35 (39%) in optB88-vdW and 0.16 (18%) in RPBE. On average rev-vdW-DF2 put the 7 from the gas 0.56 eV (77%) too low, the 5 splittings on the surface 0.29 eV (31%) too low and the 3 recombinations 0.28 eV (22%) too high. In rev-vdW-DF2, 29 differences between them of over 0.2 eV (0.87 on average) were 58% off, and 86% had the right sign. So rev-vdW-DF2 missed our pass mark (0.2 eV and 25%, with differences under 50% off and 85% right in sign). RPBE met it. Trends between faces are barely tested. No measured case had a halogen, a precursor or a large ligand, or was on Mo or a silicide."], "members": [{"member": "NiAl(110)", "rev-vdW-DF2": 1.08, "r²SCAN+rVV10": 1.04, "optB88-vdW": 1.18, "RPBE": 1.49}, {"member": "NiSi(010)", "rev-vdW-DF2": 0.94, "r²SCAN+rVV10": 0.92, "optB88-vdW": 1.04, "RPBE": 1.11}, {"member": "NiSi(111)", "rev-vdW-DF2": 1.17, "r²SCAN+rVV10": 1.19, "optB88-vdW": 1.2, "RPBE": 1.31}, {"member": "η₂-CuAl(001)", "rev-vdW-DF2": 1.09, "r²SCAN+rVV10": 1.25, "optB88-vdW": 1.05, "RPBE": 1.28}], "agreement": {"margin": 0.05, "all methods but RPBE": {"on_each_member's_sign": {"agree": 4, "disagree": 0}, "on_each_pair's_order": {"agree": 2, "disagree": 2, "too_close_to_tell": 2}}, "all methods": {"on_each_member's_sign": {"agree": 4, "disagree": 0}, "on_each_pair's_order": {"agree": 2, "disagree": 3, "too_close_to_tell": 1}}, "r²SCAN+rVV10 against rev-vdW-DF2": {"on_each_member's_sign": {"agree": 4, "disagree": 0}, "on_each_pair's_order": {"agree": 4, "disagree": 1, "too_close_to_tell": 1}, "mean_difference": 0.03, "mean_absolute_difference_as_percent_of_the_mean_size": 5.6, "mean_absolute_difference_in_changes_between_members_as_percent_of_their_mean_size": 91.4}, "optB88-vdW against rev-vdW-DF2": {"on_each_member's_sign": {"agree": 4, "disagree": 0}, "on_each_pair's_order": {"agree": 3, "disagree": 0, "too_close_to_tell": 3}, "mean_difference": 0.0475, "mean_absolute_difference_as_percent_of_the_mean_size": 6.3, "mean_absolute_difference_in_changes_between_members_as_percent_of_their_mean_size": 70.0}, "RPBE against rev-vdW-DF2": {"on_each_member's_sign": {"agree": 4, "disagree": 0}, "on_each_pair's_order": {"agree": 3, "disagree": 1, "too_close_to_tell": 2}, "mean_difference": 0.228, "mean_absolute_difference_as_percent_of_the_mean_size": 21.3, "mean_absolute_difference_in_changes_between_members_as_percent_of_their_mean_size": 118.6}}}]}